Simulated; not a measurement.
{"formula": "Ba2AlTaO6", "space_group": "R-3m", "property": "lattice thermal conductivity", "of": {"temperature_K": 300}, "method": {"name": "the phonons' Boltzmann equation with three-phonon, four-phonon and isotope scattering, and wave-like tunnelling between branches, on forces from r²SCAN", "program": "The DFT code, phono3py 4.13 and FourPhonon 1.3, with our own scripts for the force constants", "known_error": "In our test of r²SCAN near 300 K on 44 crystals that are bonded in three dimensions, it lay typically 13% above single crystals' measured values and 50% above polycrystals', and one in ten was off by a factor of 2."}, "notes": ["The crystal is taken as perfectly ordered, and any mixing of its elements on one kind of site, as in a solid solution, would usually lower the conductivity, and greatly if their masses differ widely.", "The conductivity is a mean over directions, for the perfect lattice as it is at 0 K, whether or not that survives to this temperature.", "The force constants were fitted to the forces in 70 randomly displaced supercells, with Born charges found by perturbation theory with r²SCAN.", "The strongest bonds set the cubic forces' share, which says little of a loosely held atom.", "The carriers' medians are weighted by the heat that each mode carries, and that of the free path needn't be the product of the other two. These medians follow whichever modes still carry the heat, so more scattering can raise them.", "Branches are counted from the lowest at each wavevector.", "The phonons' mesh has 441 wavevectors, and a listed mode's share of the heat is that of all its equivalent wavevectors together. The modes nearest Γ also stand for the longer waves that the mesh misses, so their shares, and those of the lowest frequencies, depend on the mesh.", "Tunnelling between branches is in the conductivity, and is left out of the shares of the heat and of the medians.", "An element's sites are numbered in the order in which the structure lists them.", "Wavevectors q are in the reciprocal axes of the conventional cell.", "The values leave out spin–orbit coupling.", "The remaining notes are on the crystal's structure and ground state.", "In a wide-gap oxide of Ti, V, Nb, Ta, Mo or W, the gap in r²SCAN is typically 0 to 15% below the measured edge of absorption, by our tests."], "caution": "The crystal's structure or ground state is in some doubt; see the notes after the results.", "values": {"conductivity_W_per_m_K": 5.0, "conductivity_by_axis_W_per_m_K": {"a": 4.7, "b": 4.7, "c": 5.7}, "isotopically_pure_conductivity_W_per_m_K": 5.0, "conductivity_in_100_nm_grains_W_per_m_K": 3.5, "conductivity_by_axis_within_one_100_nm_grain_W_per_m_K": {"a": 3.3, "b": 3.3, "c": 3.8}, "frequency_below_which_heat_is_carried_in_100_nm_grains_cm-1": {"50%": 69, "90%": 298}, "percent_of_heat_by_the_lowest_three_branches_in_100_nm_grains": 54, "lattice_thermal_diffusivity_mm2_per_s": 2.1, "isochoric_heat_capacity_MJ_per_m3_K": 2.42, "heat_carriers": {"median_free_path_nm": 41, "median_speed_km_per_s": 2.7, "median_lifetime_ps": 14, "percent_of_heat_capacity_that_carries_half_the_heat": 0.69}, "frequency_below_which_heat_is_carried_cm-1": {"50%": 58, "90%": 215}, "percent_of_heat_by_frequency_cm-1": {"0 to 50": 31, "50 to 100": 42, "100 to 150": 11, "150 to 200": 5, "200 to 250": 3, "250 to 300": 2, "300 to 350": 3, "over 350": 4}, "percent_of_heat_by_branch": {"1": 19, "2": 25, "3": 24, "4": 1, "5": 2, "6": 2, "7 to 60": 28}, "modes_that_carry_the_most_heat": [{"branch": 3, "at": "q = (1/7, 0, 0)", "equivalent_wavevectors": 6, "frequency_cm-1": 54, "speed_km_per_s": 5.3, "lifetime_ps": 19, "percent_of_heat": 5.4}, {"branch": 3, "at": "q = (0, 0, 1/3)", "equivalent_wavevectors": 2, "frequency_cm-1": 26, "speed_km_per_s": 6.6, "lifetime_ps": 98, "percent_of_heat": 4.6}, {"branch": 3, "at": "q = (1/7, 0, 1/3)", "equivalent_wavevectors": 6, "frequency_cm-1": 58, "speed_km_per_s": 5.3, "lifetime_ps": 19, "percent_of_heat": 4.4}, {"branch": 2, "at": "q = (0, 1/7, 1/3)", "equivalent_wavevectors": 6, "frequency_cm-1": 34, "speed_km_per_s": 3.6, "lifetime_ps": 33, "percent_of_heat": 3.7}, {"branch": 3, "at": "q = (0, 1/7, 1/3)", "equivalent_wavevectors": 6, "frequency_cm-1": 56, "speed_km_per_s": 5.1, "lifetime_ps": 14, "percent_of_heat": 3.2}, {"branch": 2, "at": "q = (1/7, 0, 0)", "equivalent_wavevectors": 6, "frequency_cm-1": 30, "speed_km_per_s": 3.0, "lifetime_ps": 32, "percent_of_heat": 2.9}, {"branch": 2, "at": "q = (1/7, 0, 1/3)", "equivalent_wavevectors": 6, "frequency_cm-1": 33, "speed_km_per_s": 3.5, "lifetime_ps": 27, "percent_of_heat": 2.8}, {"branch": 1, "at": "q = (0, 1/7, 1/3)", "equivalent_wavevectors": 6, "frequency_cm-1": 33, "speed_km_per_s": 3.0, "lifetime_ps": 31, "percent_of_heat": 2.4}], "heat_capacity_weighted_anharmonic_linewidth_percent_of_frequency": 1.9, "cubic_forces_at_classical_thermal_displacements_percent_of_harmonic": 14, "four_phonon_percent_of_heat_carrying_phonons_scattering": 5, "tunnelling_percent_of_conductivity": 8}, "structure": {"cell": {"a": 5.757, "c": 28.121}, "sites": [["Ba", "6c", 0, 0, 0.1324], ["Ba", "6c", 0, 0, 0.2824], ["Al", "3a", 0, 0, 0], ["Al", "3b", 0, 0, 0.5], ["Ta", "6c", 0, 0, 0.4065], ["O", "18h", 0.1484, 0.8516, 0.4567], ["O", "18h", 0.1632, 0.8368, 0.0388]], "relaxed_in": "r²SCAN", "starting_structure": "a calculated one from the Alexandria database"}, "ground_state": {"method": "r²SCAN", "program": "dft", "energy_above_hull_meV_per_atom": 28, "magnetic_order": "none"}, "notes_on_the_results": {"notes": ["The conductivity would be 5% higher without four-phonon scattering, and 1% lower in the relaxation-time approximation.", "Our own correction for the longest sound waves, which phono3py's mesh samples poorly, gives 10% of the conductivity.", "The grains' walls are taken to scatter every phonon. The conductivity in grains includes 0.43 W/(m K) of tunnelling, which was calculated again with the walls' scattering added to the modes' widths. The values by axis within one grain include tunnelling.", "Tunnelling isn't calculated again for the mean values without four-phonon scattering and with one isotope of each element, but is held at 0.43 W/(m K).", "By the fitted force constants, the lowest optical mode at Γ is 72 cm⁻¹, moving the atoms mostly perpendicular to c, with 47% of its kinetic energy on Ba (40% on Ba2), 36% on Ta and 17% on O (14% on O2); and the lowest mode of the waves that double the cell, at q = (0, 0, 3/2), is 46 cm⁻¹, moving the atoms mostly perpendicular to c, with 40% of its kinetic energy on Ba (36% on Ba2), 40% on Ta and 16% on O (13% on O2). A mode can be low because its atoms are heavy, so these shares needn't show which atom is held most loosely.", "A separate calculation of its harmonic spectrum, by frozen waves, found no imaginary mode at its own wavevectors.", "The remaining notes are on the crystal's structure and ground state.", "Another structure of this formula, one from Alexandria in space group Fm-3m, lies 28 meV per atom below the crystal."]}, "run_times": {"this_property": ["Drawing of randomly displaced supercells: 3 s on 4 vCPUs (AMD EPYC).", "r²SCAN single point, 74 runs: from 8 s (80 atoms, 3 k-points) to 61 s (100 atoms, 2×2×2 k-mesh) on 16 vCPUs, summing to 25 min.", "r²SCAN DFPT permittivity and Born charges with their ground state (20 atoms, 32 k-points, further k-points of its own for the field's response): 17 s on 16 vCPUs (Intel Xeon).", "phono3py and FourPhonon, phonon Boltzmann transport with three-phonon scattering and randomly sampled four-phonon processes, after a fit of force constants to given forces (20 atoms, 441 three-phonon q-points): 5.4 min on 16 vCPUs (AMD EPYC).", "Together these used 8.3 vCPU-hours."]}}